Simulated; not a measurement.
{"material": "amorphous SiO₂/largely crystalline HfO₂ with an oxide layer of 75% Ag and 25% B", "family": "dipole layers between amorphous silica and largely crystalline hafnia", "design": {"dopant": "B", "codopant": "Ag", "share": 75}, "added_cations_1e14_per_cm2": {"Ag": 5.44, "B": 1.81}, "method": "Learned potentials made this structure. NEP89 quenched the two films, and PET-MAD relaxed them, and then, with every mass set to 25 u, melted the middle of the stack at 5000 K, held it at 3200 K for 4.5 ps, cooled it to 1400 K in 9 ps and then to 100 K, and relaxed it. r²SCAN at 500 eV (PAW, Γ point, dipole correction) then relaxed it for up to 12 steps, towards 0.12 eV/Å. Atoms tagged 0 stayed where the potentials put them, and those tagged 2 moved as one body. The undoped stacks' and crystalline oxides' values were calculated beforehand in the DFT code, with the same PAW files. A threshold shift is the vacuum step of a blank, which is the same stack with a layer of HfO₂, less this stack's.", "check_against_measurements": "This method missed its check: for six elements, differences between mean shifts were 0.32 V off, where 0.25 was allowed and predicting no change gives 0.44. That supports a large change's direction, and not its size. The other quantities are unchecked. No measured shift was compared for Ag. No measured shift was compared for B.", "limits": "There is no silicon channel, gate metal or fixed charge, and the layer was put at the interface by hand. The potentials have no explicit long-range electrostatics. PET-MAD's energies favour large dipoles more than r²SCAN's do, so it probably exaggerates differences between layers. The slab's free faces can set its gap. The melt's height is fixed by an assumed volume for each oxide, which the added thickness mostly repeats.", "note": "This is one small glass. Its step scatters from glass to glass by 0.6 to 1.2 V, depending on the layer, so only the mean of many is a prediction. A state's shares are as the DFT code divides it among the atoms, and another division would give other shares.", "zero_of_the_shifts": "The blank only adds HfO₂ to HfO₂, which should shift nothing, yet its vacuum step lies 0.26 ± 0.05 V from that of the stack with no layer, for an unknown cause. So the zero of these shifts is unsure by about that much, and those from the blank were mostly more negative than the measured ones.", "threshold_shift_of_all_cells_V": {"mean": -0.777, "standard_error": 0.094, "cells": 124, "mean_from_the_stack_with_no_layer": -0.51}, "r2SCAN": {"vacuum_step_hafnia_less_silica_eV": -2.247, "slab_gap_eV": 1.65, "highest_filled_state_shares": {"O": 0.75, "Si": 0.03, "Hf": 0.0, "B": 0.0, "Ag": 0.22}, "lowest_empty_state_shares": {"O": 0.35, "Si": 0.01, "Hf": 0.03, "B": 0.01, "Ag": 0.6}, "threshold_shift_V": 1.281, "largest_force_left_eV_per_angstrom": 0.069, "dopants": {"Ag": {"effective_coordination_number": 2.48, "oxygen_bond_angstrom": 2.265, "share_of_its_oxygens_on_Si": 0.42, "share_of_its_oxygens_on_Hf": 0.67}, "B": {"effective_coordination_number": 2.99, "oxygen_bond_angstrom": 1.374, "share_of_its_oxygens_on_Si": 0.33, "share_of_its_oxygens_on_Hf": 0.67}}, "Si_O_Si_bridges": 40, "oxygens_on_one_Si": 16, "O_O_bonds": 0}, "HSE06_on_that_structure": {"vacuum_step_hafnia_less_silica_eV": -2.418, "slab_gap_eV": 2.58}, "structure_from_the_learned_potentials": {"cell_angstrom": [10.5, 10.5, 29.0], "elements": "O Si Si Si O O O Si O O O O O O O Si O O Si Si O O Si O O Si O O Si O Si O Si O Si O O O Si O O O O O Si Si O O O Si O O O O Si O O Si O O O O O Si O Si O Si Si Si O O O O Hf O O O Hf Hf O Hf O Hf Hf O O Hf O O O O Hf O O O O Hf Hf O O O Hf O O Hf O O O O Hf O Hf Hf O O Hf Hf Hf O O O O O O O O O Hf O O Hf Hf Hf Hf O O O O Hf O O O O O B Ag Ag Ag O O Ag Ag Ag O O B O", "tags": "00010101100101010011101101110001011110000001000010010101011110101100010112121211111222221212111212222222112122211212121121221211112122121122211111111111111111", "positions_angstrom": [[7.743, 0.365, 5.782], [9.655, 6.299, 8.401], [7.18, 1.645, 6.657], [8.667, 7.279, 11.288], [1.966, 5.513, 5.984], [2.708, 3.896, 9.909], [10.245, 7.582, 7.616], [2.215, 9.074, 10.535], [1.416, 10.407, 11.076], [6.762, 8.245, 5.587], [7.498, 1.3, 8.235], [9.512, 0.644, 10.42], [8.402, 5.485, 7.75], [3.356, 9.472, 14.111], [0.429, 5.288, 8.322], [9.727, 6.732, 16.686], [3.124, 0.401, 7.008], [3.268, 7.054, 7.746], [1.146, 7.715, 14.777], [1.843, 3.679, 11.231], [6.207, 4.349, 11.186], [9.973, 4.476, 6.03], [5.786, 5.86, 11.225], [4.817, 6.346, 12.449], [5.882, 6.712, 7.575], [0.907, 6.644, 11.982], [7.124, 6.867, 11.44], [7.093, 10.154, 10.352], [1.796, 0.036, 7.878], [5.55, 1.588, 6.458], [4.544, 6.226, 8.333], [1.338, 7.708, 10.825], [3.195, 3.532, 8.425], [9.166, 6.851, 9.813], [10.26, 1.658, 16.964], [7.964, 0.777, 12.567], [1.125, 2.479, 17.52], [1.057, 1.199, 8.773], [6.973, 10.341, 8.784], [4.412, 6.795, 5.448], [4.245, 4.676, 7.95], [9.366, 8.758, 5.596], [4.045, 2.17, 8.533], [1.965, 1.136, 13.42], [7.913, 9.271, 6.177], [8.308, 4.665, 6.353], [7.144, 5.593, 5.549], [2.264, 9.379, 8.924], [9.054, 2.302, 17.799], [2.872, 6.86, 6.168], [5.365, 10.351, 8.426], [4.92, 6.358, 9.897], [7.734, 9.245, 7.825], [3.606, 8.891, 11.354], [6.051, 6.814, 5.963], [0.694, 2.553, 10.994], [7.751, 3.126, 6.327], [8.396, 10.368, 11.295], [10.29, 6.896, 15.166], [0.866, 9.351, 14.567], [1.707, 7.143, 13.338], [1.903, 3.441, 7.413], [9.803, 6.632, 12.265], [0.908, 4.65, 6.89], [1.28, 5.119, 11.658], [2.152, 10.426, 14.519], [0.64, 10.018, 6.907], [0.274, 8.526, 6.416], [4.538, 0.976, 7.576], [0.568, 1.082, 10.326], [1.712, 7.989, 5.778], [8.86, 8.867, 11.661], [0.218, 0.154, 17.419], [2.105, 5.861, 21.731], [4.848, 2.229, 19.382], [10.078, 2.366, 21.524], [4.103, 2.053, 14.015], [2.106, 9.362, 21.734], [4.25, 2.913, 15.824], [4.378, 8.145, 13.05], [6.036, 8.973, 14.085], [8.101, 1.97, 19.519], [9.761, 8.2, 17.336], [3.572, 9.36, 23.131], [6.236, 0.617, 22.029], [7.351, 2.368, 21.732], [4.824, 5.866, 21.547], [6.236, 7.615, 22.029], [8.814, 0.174, 19.464], [4.867, 0.614, 23.504], [4.465, 7.686, 19.447], [7.682, 4.117, 23.548], [9.692, 5.678, 19.504], [6.091, 3.734, 15.896], [5.838, 4.121, 19.926], [7.349, 9.367, 21.734], [2.238, 7.458, 15.906], [3.572, 2.36, 23.131], [8.828, 2.365, 23.112], [10.121, 7.616, 23.479], [7.68, 0.618, 23.547], [10.077, 5.865, 21.524], [3.57, 5.86, 23.129], [4.823, 9.366, 21.548], [8.32, 4.307, 19.255], [10.158, 9.236, 19.131], [2.424, 7.61, 23.547], [3.381, 3.807, 19.213], [2.424, 4.11, 23.547], [4.867, 7.612, 23.504], [0.992, 0.611, 22.012], [2.929, 6.108, 18.15], [3.823, 7.55, 17.058], [0.992, 4.11, 22.009], [5.783, 8.91, 16.599], [2.423, 0.61, 23.552], [2.254, 0.697, 17.905], [8.828, 5.864, 23.111], [1.813, 4.402, 17.983], [4.064, 1.836, 17.479], [10.122, 4.112, 23.48], [5.569, 5.867, 17.849], [10.119, 0.615, 23.48], [4.867, 4.114, 23.505], [8.913, 7.529, 19.642], [4.824, 2.367, 21.548], [1.233, 0.065, 19.723], [9.861, 1.832, 15.414], [3.097, 9.119, 19.879], [1.252, 7.912, 19.92], [2.106, 2.359, 21.733], [4.417, 5.582, 19.485], [0.991, 7.612, 22.009], [8.827, 9.365, 23.112], [7.007, 4.535, 17.601], [7.35, 5.866, 21.732], [0.796, 4.419, 19.824], [6.57, 2.492, 18.147], [7.682, 7.615, 23.546], [6.236, 4.116, 22.03], [10.077, 9.365, 21.524], [4.787, 7.368, 15.193], [0.17, 5.706, 17.624], [3.635, 0.569, 19.586], [2.438, 0.675, 15.895], [5.648, 8.446, 15.298], [7.122, 2.709, 11.972], [7.264, 8.182, 18.262], [5.968, 0.769, 13.726], [8.306, 5.902, 16.816], [2.893, 4.168, 16.221], [7.842, 2.575, 15.267], [6.421, 0.44, 17.167], [9.376, 10.49, 14.193], [2.805, 3.137, 12.415], [6.337, 0.915, 19.986], [2.932, 2.086, 13.252], [2.935, 9.212, 17.844]]}, "structure_after_r2SCAN": {"cell_angstrom": [10.5, 10.5, 29.0], "elements": "O Si Si Si O O O Si O O O O O O O Si O O Si Si O O Si O O Si O O Si O Si O Si O Si O O O Si O O O O O Si Si O O O Si O O O O Si O O Si O O O O O Si O Si O Si Si Si O O O O Hf O O O Hf Hf O Hf O Hf Hf O O Hf O O O O Hf O O O O Hf Hf O O O Hf O O Hf O O O O Hf O Hf Hf O O Hf Hf Hf O O O O O O O O O Hf O O Hf Hf Hf Hf O O O O Hf O O O O O B Ag Ag Ag O O Ag Ag Ag O O B O", "tags": "00010101100101010011101101110001011110000001000010010101011110101100010112121211111222221212111212222222112122211212121121221211112122121122211111111111111111", "positions_angstrom": [[7.743, 0.365, 5.782], [9.655, 6.299, 8.401], [7.18, 1.645, 6.657], [8.631, 7.32, 11.269], [1.966, 5.513, 5.984], [2.708, 3.943, 9.893], [10.245, 7.582, 7.616], [2.149, 9.109, 10.525], [1.382, 10.448, 11.072], [6.762, 8.245, 5.587], [7.498, 1.3, 8.235], [9.484, 0.708, 10.464], [8.402, 5.485, 7.75], [3.166, 9.677, 14.067], [0.429, 5.288, 8.322], [9.423, 7.116, 16.585], [3.124, 0.401, 7.008], [3.268, 7.054, 7.746], [0.898, 7.944, 14.67], [1.815, 3.758, 11.194], [6.131, 4.382, 11.332], [9.973, 4.476, 6.03], [5.746, 5.913, 11.268], [4.793, 6.46, 12.482], [5.882, 6.712, 7.575], [0.836, 6.702, 11.958], [7.104, 6.879, 11.42], [7.081, 10.188, 10.353], [1.796, 0.036, 7.878], [5.55, 1.588, 6.458], [4.544, 6.226, 8.333], [1.25, 7.761, 10.803], [3.195, 3.532, 8.425], [9.163, 6.859, 9.811], [9.893, 2.084, 16.892], [7.891, 0.793, 12.602], [0.808, 2.874, 17.353], [1.057, 1.199, 8.773], [6.973, 10.341, 8.784], [4.412, 6.795, 5.448], [4.245, 4.676, 7.95], [9.366, 8.758, 5.596], [4.045, 2.17, 8.533], [1.817, 1.337, 13.337], [7.913, 9.271, 6.177], [8.308, 4.665, 6.353], [7.144, 5.593, 5.549], [2.264, 9.379, 8.924], [8.748, 2.785, 17.767], [2.872, 6.86, 6.168], [5.365, 10.351, 8.426], [4.9, 6.345, 9.907], [7.734, 9.245, 7.825], [3.518, 8.899, 11.362], [6.051, 6.814, 5.963], [0.693, 2.612, 10.956], [7.751, 3.126, 6.327], [8.361, 10.417, 11.327], [10.009, 7.184, 15.065], [0.61, 9.539, 14.312], [1.611, 7.246, 13.337], [1.903, 3.441, 7.413], [9.747, 6.664, 12.267], [0.908, 4.65, 6.89], [1.242, 5.194, 11.622], [1.91, 10.594, 14.399], [0.64, 10.018, 6.907], [0.274, 8.526, 6.416], [4.538, 0.976, 7.576], [0.541, 1.125, 10.321], [1.712, 7.989, 5.778], [8.831, 8.902, 11.646], [-0.177, 0.579, 17.37], [1.719, 6.279, 21.661], [4.497, 2.63, 19.27], [9.692, 2.784, 21.454], [3.894, 2.247, 14.15], [1.72, 9.78, 21.664], [4.012, 3.427, 15.749], [4.138, 8.187, 13.105], [5.803, 9.101, 14.087], [7.755, 2.396, 19.461], [9.45, 8.6, 17.201], [3.186, 9.778, 23.061], [5.85, 1.035, 21.959], [6.966, 2.786, 21.662], [4.438, 6.284, 21.477], [5.85, 8.033, 21.959], [8.486, 0.618, 19.413], [4.481, 1.032, 23.434], [4.096, 8.078, 19.404], [7.296, 4.535, 23.478], [9.37, 6.12, 19.422], [5.844, 4.224, 15.818], [5.481, 4.512, 19.87], [6.963, 9.785, 21.664], [1.914, 7.81, 15.883], [3.186, 2.778, 23.061], [8.443, 2.783, 23.042], [9.735, 8.034, 23.408], [7.294, 1.036, 23.477], [9.691, 6.282, 21.454], [3.185, 6.278, 23.059], [4.438, 9.784, 21.478], [7.976, 4.769, 19.215], [9.805, 9.659, 19.03], [2.038, 8.028, 23.477], [3.036, 4.187, 19.128], [2.038, 4.528, 23.477], [4.481, 8.03, 23.434], [0.606, 1.028, 21.942], [2.556, 6.501, 18.148], [3.476, 7.913, 17.059], [0.606, 4.528, 21.939], [5.45, 9.241, 16.572], [2.037, 1.028, 23.482], [1.914, 1.071, 17.758], [8.443, 6.282, 23.041], [1.475, 4.786, 17.9], [3.726, 2.251, 17.322], [9.736, 4.53, 23.41], [5.222, 6.259, 17.813], [9.733, 1.033, 23.41], [4.481, 4.532, 23.435], [8.554, 7.965, 19.536], [4.439, 2.785, 21.478], [0.911, 0.443, 19.623], [9.475, 2.177, 15.339], [2.749, 9.56, 19.82], [0.846, 8.314, 19.859], [1.72, 2.777, 21.663], [4.06, 5.969, 19.436], [0.605, 8.029, 21.939], [8.442, 9.783, 23.042], [6.695, 4.968, 17.543], [6.965, 6.284, 21.662], [0.442, 4.825, 19.752], [6.232, 2.913, 18.055], [7.296, 8.033, 23.476], [5.85, 4.534, 21.96], [9.691, 9.783, 21.454], [4.503, 7.575, 15.257], [-0.148, 6.099, 17.539], [3.3, 0.985, 19.471], [2.007, 0.795, 15.818], [5.367, 8.662, 15.31], [7.034, 2.729, 12.083], [6.907, 8.564, 18.193], [5.817, 0.893, 13.881], [7.987, 6.321, 16.743], [2.609, 4.629, 16.166], [7.512, 2.991, 15.094], [6.082, 0.864, 16.954], [8.959, 10.597, 14.563], [2.784, 3.297, 12.407], [5.98, 1.344, 19.916], [2.808, 2.264, 13.272], [2.596, 9.585, 17.807]]}, "run_times": ["melt and quench of 2 cells with the learned potential PET-MAD, 64 runs (158 atoms): 3,214 to 6,331 s each on 4 vCPUs (AMD EPYC, Intel Xeon).", "r²SCAN relaxation, 126 runs (158 atoms): 135 to 856 s each on 16 vCPUs (AMD EPYC, Intel Xeon).", "HSE06 single point, 4 runs (158 atoms): 378 to 540 s each on 16 vCPUs (AMD EPYC)."]}